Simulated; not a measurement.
{"formula": "Cu2HfTeSeS", "space_group": "C2/m", "property": "orbital make-up of the electronic states", "method": {"name": "r²SCAN, with Löwdin's projections of the states", "program": "our DFT code", "known_error": "In our tests on 61 crystals, our DFT code and VASP agreed within 0.05 eV on a centre and 1 point on a share nine times in ten, but another choice of orbitals often changes a share by 10 to 60% of itself, and typically moves a centre by 0.1 eV, or by 0.3 for an early metal's d and 0.7 for a metal's p."}, "notes": ["Our DFT code projects the states on free atoms' orbitals, made orthogonal by Löwdin's method, and our own script averages over energy, so counts and shares are approximate.", "A shell's centre is the mean energy of the middle 80% of its filled states, over all its element's atoms, and its marks are the means around their 10% and 90% points. Its count includes its share of the bonds, so a formally empty shell has one too.", "Energies are from the valence-band top, and states are counted down to −12 eV, or −17 for Hf 5d, Te 5s, Te 5p, Se 4p and S 3p. A shell may have gaps between its marks, so its centre is a mean and needn't be a level. Weight in a distant band can pull a mark far out, and the centre too.", "The shares of the highest filled and the lowest empty state are means over any states that are degenerate with them. Those within 0.3 eV can differ, since a flatter band nearby can outweigh that state.", "The rest of the states lies in shells that aren't named, such as most elements' outer s, or in no orbital, as between the atoms. Most metals' empty p shells aren't projected on, so their neighbours' counts and shares take in part of that weight.", "These states are calculated without spin–orbit coupling, which would split Hf 5d, Se 4p and Te 5p.", "The remaining notes are on the crystal's structure and ground state.", "r²SCAN puts Cu's and Ag's filled d levels too high, so such a compound's gap is typically 0.6 to 1.1 eV too narrow, and can close."], "structure": {"cell": {"a": 19.816, "b": 3.913, "c": 7.259, "beta": 102.79}, "sites": [["Cu", "4i", 0.0496, 0, 0.1552], ["Cu", "4i", 0.2893, 0, 0.5784], ["Hf", "4i", 0.3597, 0, 0.9642], ["Te", "4i", 0.252, 0, 0.2174], ["Se", "4i", 0.0745, 0, 0.8303], ["S", "4i", 0.4078, 0, 0.6891]], "relaxed_in": "r²SCAN", "starting_structure": "a calculated one from the Open Quantum Materials Database"}, "values": {"filled_shells": {"Cu 3d": {"electrons_per_atom": 9.7, "centre_eV": -2.92, "lower_mark_eV": -4.5, "upper_mark_eV": -1.7}, "Hf 5d": {"electrons_per_atom": 2.9, "centre_eV": null, "lower_mark_eV": null, "upper_mark_eV": -1.5}, "Te 5s": {"electrons_per_atom": 1.7, "centre_eV": -12.18, "lower_mark_eV": -12.8, "upper_mark_eV": -8.8}, "Te 5p": {"electrons_per_atom": 4.6, "centre_eV": -3.76, "lower_mark_eV": -6.1, "upper_mark_eV": -1.3}, "Se 4p": {"electrons_per_atom": 4.6, "centre_eV": -3.86, "lower_mark_eV": -5.6, "upper_mark_eV": -1.6}, "S 3p": {"electrons_per_atom": 4.7, "centre_eV": -4.13, "lower_mark_eV": -5.9, "upper_mark_eV": -1.5}}, "shares_within_0.3_eV_of_the_valence_band_top_percent": {"Te 5p": 54, "Cu 3d": 21, "Se 4p": 10, "Hf 5d": 10, "S 3p": 3, "the rest": 3}, "shares_within_0.3_eV_of_the_conduction_band_bottom_percent": {"Hf 5d": 69, "Se 4p": 11, "Cu 3d": 4, "Te 5p": 4, "S 3p": 1, "Te 5s": 1, "the rest": 10}, "shares_of_the_highest_filled_state_percent": {"Te 5p": 59, "Cu 3d": 19, "Se 4p": 11, "Hf 5d": 8, "S 3p": 2, "the rest": 2}, "shares_of_the_lowest_empty_state_percent": {"Hf 5d": 72, "Se 4p": 12, "Cu 3d": 3, "Te 5p": 1, "Te 5s": 1, "S 3p": 1, "the rest": 11}}, "ground_state": {"method": "r²SCAN", "program": "our DFT code", "energy_above_hull_meV_per_atom": 70, "magnetic_order": "none"}, "notes_on_the_results": {"notes": ["Part of Hf 5d lies far down, among the s bands, which pull its lower mark down to −10.3 eV, and can pull its centre too, which comes out at −4.02 eV, so neither is given as a value."]}, "run_times": {"this_property": ["Our DFT code, r²SCAN single point with density of states (12 atoms, 256 k-points, 1,800-point k-mesh for the density of states): 76 s on 16 vCPUs (AMD EPYC)."]}}